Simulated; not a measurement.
{"formula": "Fe5Si2B", "space_group": "I4/mcm", "property": "core-level shift in X-ray photoemission", "of": {"line": "B 1s", "reference": "ZrB₂, in space group 191"}, "method": {"name": "r²SCAN without spin–orbit coupling, with a core electron lifted to the Fermi level on one atom in a supercell of 96 atoms, and the valence electrons relaxed (ΔSCF). Our own script subtracts the reference crystal's result", "program": "VASP 6.6.1", "known_error": "Our only tests on magnets were ten lines of Fe, Co, Ni, NiO, Co₃Sn₂S₂, CuBi₂O₄ and VN (to which r²SCAN gives moments), of which divalent Cu's lay 1.5 eV below the measured one, and the others from 0.7 below to 0.4 above, while in ionic oxides without moments most lines were about 1 eV too high."}, "notes": ["The spins were started in the crystal's antiferromagnetic order. The reference, ZrB₂, is calculated with no moments allowed, so any shift includes what the moments themselves do.", "A positive shift is a higher binding energy than the reference's. The initial-state part is from the level's depth in the ground state, and the screening part is positive where the hole is screened less well than in the reference. Satellites, vibrations and surfaces are left out.", "The level's depth is from the crystal's own cell, and the screening part from two runs of the supercell with the same settings, with the hole and without. There the hole's atom is a species of its own, and the others may have softer PAW files.", "The reference was calculated at its measured structure.", "The remaining notes are on the crystal's structure and ground state.", "r²SCAN puts the magnetic metals Cr, Fe and Co too low in energy beside many of their compounds, so one that has been made can seem unstable, most of all where that element is among its competing phases.", "r²SCAN can give a metal moments that are too large, or that the real one lacks, and can choose the wrong order."], "values": {"binding_energy_from_the_fermi_level_eV": 188.2, "binding_energy_shift_eV": 0.3, "initial_state_part_eV": 0.67, "screening_part_eV": -0.37, "counted_from": "the Fermi level", "reference_counted_from": "the Fermi level"}, "structure": {"cell": {"a": 8.72, "c": 4.414}, "sites": [["Fe", "4b", 0, 0.5, 0.25], ["Fe", "16k", 0.0692, 0.2092, 0], ["Si", "8h", 0.1692, 0.6692, 0], ["B", "4a", 0, 0, 0.25]], "relaxed_in": "r²SCAN", "starting_structure": "a calculated one from the Materials Project"}, "ground_state": {"method": "r²SCAN", "program": "our DFT code", "energy_above_hull_meV_per_atom": 46, "magnetic_order": "antiferromagnetic"}, "run_times": {"this_property": ["VASP, r²SCAN ground state with its core levels, 2 runs: 29 s (3 atoms, 8,379 k-points) and 52 min (32 atoms, 288 k-points, spin-polarised) on 16 vCPUs.", "VASP, r²SCAN ΔSCF core-level binding energy from a ground state and a core-hole run, 2 runs: 12 min (81 atoms, 48 k-points) and 56 min (96 atoms, 32 k-points, spin-polarised) on 16 vCPUs.", "Together these used 32 vCPU-hours.", "Its runs, timed or not, include those on its reference."]}}